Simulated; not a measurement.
{"formula": "Fe6RhPt", "space_group": "P4/mmm", "property": "relaxed structure and formation energy", "method": {"name": "r²SCAN", "program": "dft", "known_error": "On magnetic metals in our tests, it missed measured formation enthalpies by 0.08 eV per atom and volumes by 2% on average. Its competing phases and elements may have used any of our builds. Put on one zero, their energies agreed within 0.13 meV per atom in nine of ten, but about one magnetic run in fifty ended in another state."}, "notes": ["The values with spin–orbit coupling rest on a further run, with no atom moved and the spins started along c. All the others leave it out.", "The hull is built from a list of measured and predicted phases of these elements, in the same method. Most of those were relaxed by a learned potential and then loosely by DFT, which in a few left the potential's cell as it was.", "In our tests the cohesive energies of 22 transition metals missed by 0.4 eV per atom on average, and a compound carries its elements' errors in proportion.", "The states at the Fermi level are averaged over about 0.1 eV.", "A label such as Fe1 counts that element's sites, in the structure's order.", "The formation energy is relative to ferromagnetic bcc Fe, fcc Rh and fcc Pt.", "Our list of phases has no other structure of this formula, so none was compared.", "r²SCAN puts the magnetic metals Cr, Fe and Co too low in energy beside many of their compounds, so one that has been made can seem unstable, most of all where that element is among its competing phases. In our tests, the formation energies of CoSb, Co₂P, Zr₂Co, HfCo₂, FeGe, FeSi and Cr₃Si lay about 0.1 to 0.2 eV per atom above measured ones, but those of Pt's alloys with Cr or Fe (CrPt₃, FePt, FePt₃ and Fe₃Pt) lay about as far below.", "The magnetic orders were compared without spin–orbit coupling, which is strong on Rh, and can change which is lowest.", "r²SCAN can give a metal moments that are too large, or that the real one lacks, and can choose the wrong order."], "caution": "Some of these results are doubtful; see the notes after them.", "structure": {"cell": {"a": 4.186, "c": 5.846}, "sites": [["Fe", "1a", 0, 0, 0], ["Fe", "1b", 0, 0, 0.5], ["Fe", "4i", 0, 0.5, 0.246], ["Rh", "1c", 0.5, 0.5, 0], ["Pt", "1d", 0.5, 0.5, 0.5]], "relaxed_in": "r²SCAN", "before_relaxation": {"source": "a guess, made by putting other elements into another crystal's structure, and relaxing or resizing it with learned potentials", "space_group": "P4/mmm", "cell": {"a": 3.742, "c": 7.423}, "sites": [["Fe", "1a", 0, 0, 0], ["Fe", "1b", 0, 0, 0.5], ["Fe", "4i", 0, 0.5, 0.248], ["Rh", "1c", 0.5, 0.5, 0], ["Pt", "1d", 0.5, 0.5, 0.5]]}}, "values": {"formation_energy_eV_per_atom": -0.167, "energy_above_hull_meV_per_atom": 19, "cohesive_energy_eV_per_atom": 5.06, "band_gap_eV": 0.0, "states_at_fermi_level_per_eV_per_atom": 0.47, "unenhanced_sommerfeld_coefficient_mJ_per_K2_per_mol_of_atoms": 1.1, "density_g_per_cm3": 10.26, "volume_Å3_per_atom": 12.81, "magnetic_order": "ferromagnetic", "kind_of_order_is_decided_in_this_method": true, "net_moment_μB_per_formula_unit": 19.1, "formation_energy_with_spin_orbit_eV_per_atom": -0.166, "band_gap_with_spin_orbit_eV": 0.0, "states_at_fermi_level_with_spin_orbit_per_eV_per_atom": 0.48, "dimensions_of_bonding": 3, "is_polar": false, "nearest_neighbours_Å": {"Fe–Fe": 2.54, "Fe–Rh": 2.54, "Fe–Pt": 2.57}, "neighbours": {"Fe1": "10 Fe (8 at 2.54 and 2 at 2.92 Å) and 4 Rh at 2.96 Å", "Fe2": "10 Fe (8 at 2.57 and 2 at 2.92 Å) and 4 Pt at 2.96 Å", "Fe3": "10 Fe (4 at 2.54 to 2.57 and 6 at 2.88 to 2.97 Å), 2 Rh at 2.54 Å and 2 Pt at 2.57 Å", "Rh": "12 Fe (8 at 2.54 and 4 at 2.96 Å) and 2 Pt at 2.92 Å", "Pt": "12 Fe (8 at 2.57 and 4 at 2.96 Å) and 2 Rh at 2.92 Å"}, "lowest_mixture_of_other_formulas": [{"formula": "Fe3Pt", "space_group": "Pm-3n", "share_of_atoms": 0.5, "formation_energy_eV_per_atom": -0.207, "structure_is_from": "Alexandria"}, {"formula": "Fe3Rh", "space_group": "P4/mmm", "share_of_atoms": 0.5, "formation_energy_eV_per_atom": -0.165, "structure_is_from": "Alexandria"}], "energy_above_that_mixture_meV_per_atom": 19}, "notes_on_the_results": {"notes": ["DFT reaches this structure both by itself and after a learned potential has taken the relaxation's first steps. No distortion of lower symmetry was looked for, except any that an order of spins or orbitals brings, so the crystal may be unstable against one.", "The crystal's relaxation moved far from the starting structure.", "The Fe₃Pt in the mixture lies 52 meV per atom below a measured form, which is in space group Pm-3m (COD 1523353)."]}, "run_times": {"relaxation_and_ground_state": ["The learned potential PET-OMat, first guess at the structure, which DFT may not use (8 atoms): 11 s on 4 vCPUs (AMD EPYC).", "r²SCAN single point, 18 runs (8 atoms): from 5 s (96 k-points, spin-polarised) to 18 s (864 k-points, spin-polarised) on 4 vCPUs (AMD EPYC), summing to 2.8 min.", "r²SCAN single point, 10 runs (16 atoms, spin-polarised): from 9 s (256 k-points, light settings) to 44 s (420 k-points) on 16 vCPUs, summing to 4.8 min.", "r²SCAN relaxation, 4 runs (spin-polarised): from 8 s (8 atoms, 392 k-points, 6 steps) to 70 s (16 atoms, 210 k-points, 8 steps) on 16 vCPUs, summing to 2.0 min.", "r²SCAN relaxation, 2 runs (8 atoms, 150 k-points, spin-polarised): 7 s (2 steps) and 15 s (10 steps) on 4 vCPUs (AMD EPYC).", "r²SCAN single point, 2 runs (8 atoms, 490 k-points, spin-polarised, light settings): 21 to 22 s each on 4 vCPUs (AMD EPYC).", "r²SCAN single point with band energies (8 atoms, 864 k-points, bands at 207 k-points, spin-polarised): 23 s on 16 vCPUs (Intel Xeon).", "r²SCAN single point with density of states (8 atoms, 245 k-points, 1,960-point k-mesh for the density of states, spin-polarised): 18 s on 16 vCPUs (Intel Xeon).", "r²SCAN+SOC single point with density of states (8 atoms, 245 k-points, 1,960-point k-mesh for the density of states): 45 s on 16 vCPUs (Intel Xeon).", "Together these used 2.5 vCPU-hours."]}}